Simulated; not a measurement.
{"formula": "C17H14N2O3", "space_group": "P-1", "property": "refractive index and optical absorption", "method": {"name": "r²SCAN+rVV10 by independent particles, moved to HSE06's gap, without excitons, local fields, phonons or spin–orbit coupling", "program": "dft", "known_error": "In our tests on three crystals of molecules or rare-gas atoms the refractive index was 6 to 9% too high, partly because their relaxed cells are denser than the measured ones."}, "notes": ["Local fields, which are strong in a molecule or a molecular ion, would lower the index most along its bonds, and can halve the birefringence, though they hardly changed a carbonate's.", "The onsets rest on HSE06's gap, which is too narrow in such crystals, and leave out excitons, which lower a real edge and so take back much of that error, or reverse it. In our two tests, that gap lay 0.3 and 0.4 eV above the measured edge of absorption.", "Coordinates of k are in the reciprocal axes of the conventional cell.", "The remaining notes are on the crystal's structure and ground state.", "In a crystal of molecules, the gap in r²SCAN+rVV10 was typically 35 to 45% narrower than by G₀W₀ in our tests."], "caution": "Some of these results are doubtful; see the notes after them.", "structure": {"cell": {"a": 8.147, "b": 8.567, "c": 10.257, "alpha": 73.15, "beta": 71.9, "gamma": 86.02}, "sites": [["C", "2i", -0.0007, 0.1379, 0.0806], ["C", "2i", 0.0449, 0.2821, 0.9703], ["C", "2i", 0.0807, 0.628, 0.0843], ["C", "2i", 0.0855, 0.2784, 0.4593], ["C", "2i", 0.093, 0.7869, 0.4755], ["C", "2i", 0.1561, 0.3654, 0.5259], ["C", "2i", 0.1715, 0.9203, 0.8638], ["C", "2i", 0.1748, 0.8194, 0.3285], ["C", "2i", 0.1864, 0.2667, 0.3248], ["C", "2i", 0.1913, 0.8064, 0.5598], ["C", "2i", 0.23, 0.3349, 0.9117], ["C", "2i", 0.2501, 0.6868, 0.0299], ["C", "2i", 0.2958, 0.8326, 0.922], ["C", "2i", 0.3177, 0.4386, 0.4555], ["C", "2i", 0.3473, 0.3436, 0.2628], ["C", "2i", 0.3484, 0.864, 0.2738], ["C", "2i", 0.3637, 0.853, 0.4956], ["H", "2i", 0.0451, 0.514, 0.1679], ["H", "2i", 0.0986, 0.0681, 0.12], ["H", "2i", 0.0864, 0.3797, 0.6302], ["H", "2i", 0.1053, 0.8078, 0.2574], ["H", "2i", 0.1416, 0.2003, 0.2667], ["H", "2i", 0.1379, 0.7798, 0.6748], ["H", "2i", 0.3376, 0.0818, 0.7191], ["H", "2i", 0.3495, 0.6216, 0.0726], ["H", "2i", 0.3713, 0.5101, 0.5048], ["H", "2i", 0.3932, 0.4899, 0.7546], ["H", "2i", 0.4159, 0.8844, 0.1607], ["H", "2i", 0.4278, 0.8788, 0.8834], ["H", "2i", 0.425, 0.3387, 0.1572], ["H", "2i", 0.4427, 0.866, 0.5599], ["O", "2i", 0.2093, 0.0601, 0.7571], ["O", "2i", 0.265, 0.4552, 0.7914], ["O", "2i", 0.3389, 0.2721, 0.9693], ["N", "2i", 0.4127, 0.4295, 0.3258], ["N", "2i", 0.443, 0.88, 0.3553]], "relaxed_in": "r²SCAN+rVV10", "starting_structure": "a measured one from the Crystallography Open Database"}, "values": {"refractive_index_at_long_wavelengths": 1.83, "electronic_permittivity": 3.36, "refractive_index_at_589_nm": 1.89, "refractive_index_at_589_nm_by_polarisation": {"at 19° from b": 1.68, "at 19° from c": 1.88, "at 30° from a": 2.1}, "birefringence_at_long_wavelengths": 0.367, "birefringence_at_589_nm": 0.417, "abbe_number": 17, "onset_of_direct_absorption_at_1_per_μm_eV": 3.96, "onset_above_band_gap_eV": 1.02, "onset_of_direct_absorption_at_10_per_μm_eV": 4.01, "direct_absorption_at_589_nm_per_μm": 0, "efficiency_of_an_ideal_solar_cell_0.5_μm_thick_by_direct_absorption_percent": 1.8}, "ground_state": {"method": "r²SCAN+rVV10", "program": "dft", "energy_above_hull_meV_per_atom": 195, "magnetic_order": "none"}, "notes_on_the_results": {"notes": ["Every transition is moved up by 0.79 eV, which makes the least direct gap 2.94 eV, as in HSE06. That is also its band gap.", "The transition across r²SCAN+rVV10's least direct gap, at the zone-boundary point k = (0, 0, 0.5), is weak: its Kane energy 2|p|²/m is 0.05 eV, as a mean over polarisations. The first transition at that point whose mean Kane energy is 1 eV or more lies 1.67 eV higher.", "Direct absorption that is under 1 per μm, but can still matter in a thick piece, begins at the least direct gap of 2.94 eV.", "Some polarisation reaches 1 per μm at 2.96 eV, but from 3.46 to 3.94 eV none does, and only at 4.10 eV do they all. The first polarisation lies at 28° from c and the last at 18° from c, 44° apart. In between, the strongest absorption falls back to 0.01 per μm, at 3.91 eV.", "Up to 10 eV, the mean ε₂, smoothed by 0.1 eV, has peaks of 1.0 at 4.1 eV, 5.5 at 5.0 eV, 3.1 at 5.6 eV and 4.7 at 6.5 eV.", "Sunlight (AM1.5G) offers 2.2 mA/cm² above the band gap of 2.94 eV, of which a film 500 nm thick on a mirror, with no reflection at its front, absorbs 0.8. With only the radiative loss of a perfect absorber with that gap, a film's efficiency would be 1.8%.", "A weaker band lies below the main absorption, and the onset at 1 per μm may be either's."]}, "run_times": {"this_property": ["HSE06 single point with band energies (72 atoms, 18 k-points, bands at 6 k-points): 40 s on 32 vCPUs (Intel Xeon).", "r²SCAN+rVV10 single point with independent-particle optics (72 atoms, 36 k-points, 274 bands, k·p interpolation between the k-points): 99 s on 16 vCPUs (Intel Xeon).", "r²SCAN+rVV10 single point with independent-particle optics (72 atoms, 36 k-points, 1 k-point for the optics, 91 empty bands): 83 s on 16 vCPUs (Intel Xeon).", "Together these used 70 vCPU-minutes."]}}